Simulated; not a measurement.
{"formula": "TaPd5Pt2", "space_group": "Pbam", "property": "Bader charges", "method": {"name": "r²SCAN, with Bader's analysis of the density", "program": "our DFT code", "known_error": "In our tests on over 100 crystals, our DFT code's and VASP's mean charges of an element differed by 0.01 e in the median, and by about 0.3 e at most, in perchlorates, where our DFT code's match a calculation with all the electrons."}, "notes": ["Sites are numbered by element in the order of the structure's list, and are given only where an element's atoms differ by 0.05 e or more.", "A Bader charge is not an oxidation state: in a salt it's usually smaller, and in an alloy it also counts how the atoms share the space.", "Our own script averages the atoms' charges, and gives any maximum of the density on a bond between two like atoms of a non-metal or metalloid to those atoms.", "Electrons between the atoms, as in an electride, count as an atom's unless the density has a maximum there.", "The values leave out spin–orbit coupling."], "structure": {"cell": {"a": 5.589, "b": 11.133, "c": 3.904}, "sites": [["Ta", "2a", 0, 0, 0], ["Pd", "2c", 0, 0.5, 0], ["Pd", "4g", 0.0029, 0.2445, 0], ["Pd", "4h", 0.2475, 0.6253, 0.5], ["Pt", "4h", 0.2422, 0.8802, 0.5]], "relaxed_in": "r²SCAN", "starting_structure": "a calculated one from the Open Quantum Materials Database"}, "values": {"mean_charges_e": {"Ta": 1.78, "Pd": -0.14, "Pt": -0.55}, "charges_of_unlike_sites_e": {"Pd1": -0.16, "Pd2": -0.1, "Pd3": -0.16}, "mean_basin_volumes_Å3": {"Ta": 12.1, "Pd": 14.9, "Pt": 17.5}}, "ground_state": {"method": "r²SCAN", "program": "our DFT code", "energy_above_hull_meV_per_atom": 5, "magnetic_order": "none"}, "run_times": {"this_property": ["Our DFT code, r²SCAN single point with Bader charges (16 atoms, 378 k-points): 33 s on 16 vCPUs (Intel Xeon)."]}}